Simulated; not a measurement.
{"formula": "MgIr2Ga2", "space_group": "P4/mbm", "property": "relaxed structure and formation energy", "method": {"name": "r²SCAN", "program": "our DFT code", "known_error": "On alloys and other crystals with few anions or none in our tests, it missed measured formation enthalpies by 0.05 eV per atom and volumes by 1.5% on average. Its competing phases and elements may have used any of our builds. Put on one zero, their energies agreed within 0.13 meV per atom in nine of ten, but about one magnetic run in fifty ended in another state."}, "notes": ["A learned potential took the relaxation's first steps, and DFT finished it. No distortion of lower symmetry was looked for, except any that an order of spins or orbitals brings, so the crystal may be unstable against one.", "The values with spin–orbit coupling rest on a further run, with no atom moved. All the others leave it out. In our tests on six compounds, our DFT code and VASP differed by 0.01 eV per atom on average in the coupling's effect on the formation energy.", "The hull is built from a list of measured and predicted phases of these elements, in the same method. Most of those were relaxed by a learned potential and then loosely by DFT, which in a few left the potential's cell as it was.", "In our tests the cohesive energies of 22 transition metals missed by 0.4 eV per atom on average, and a compound carries its elements' errors in proportion.", "The states at the Fermi level are averaged over about 0.1 eV.", "The formation energy is relative to hcp Mg, fcc Ir and α-Ga."], "values": {"formation_energy_eV_per_atom": -0.503, "energy_above_hull_meV_per_atom": 33, "cohesive_energy_eV_per_atom": 4.83, "band_gap_eV": 0.0, "states_at_fermi_level_per_eV_per_atom": 0.22, "unenhanced_sommerfeld_coefficient_mJ_per_K2_per_mol_of_atoms": 0.52, "density_g_per_cm3": 11.92, "volume_Å3_per_atom": 15.28, "magnetic_order": "none", "formation_energy_with_spin_orbit_eV_per_atom": -0.475, "band_gap_with_spin_orbit_eV": 0.0, "states_at_fermi_level_with_spin_orbit_per_eV_per_atom": 0.23, "dimensions_of_bonding": 3, "is_polar": false, "nearest_neighbours_Å": {"Ir–Ga": 2.53, "Mg–Ir": 2.75}, "neighbours": {"Mg": "4 Ir at 2.75 Å, 2 Mg at 2.94 Å and 8 Ga at 3.12 Å", "Ir": "6 Ga (2 at 2.53 and 4 at 2.60 Å), 2 Mg at 2.75 Å and 3 Ir (2 at 2.94 and 1 at 3.02 Å)", "Ga": "6 Ir (2 at 2.53 and 4 at 2.60 Å), 3 Ga (2 at 2.94 and 1 at 3.05 Å) and 4 Mg at 3.12 Å"}, "lowest_mixture_of_other_formulas": [{"formula": "MgIr4Ga3", "space_group": "R-3m", "share_of_atoms": 0.6, "formation_energy_eV_per_atom": -0.534, "structure_is_by_analogy": true}, {"formula": "MgIrGa2", "space_group": "P2_1/c", "share_of_atoms": 0.2, "formation_energy_eV_per_atom": -0.549, "structure_is_by_analogy": true}, {"formula": "Mg3Ir2Ga3", "space_group": "P3m1", "share_of_atoms": 0.2, "formation_energy_eV_per_atom": -0.528, "structure_is_from": "our own calculations"}], "energy_above_that_mixture_meV_per_atom": 33}, "structure": {"cell": {"a": 7.205, "c": 2.943}, "sites": [["Mg", "2a", 0, 0, 0], ["Ir", "4g", 0.1483, 0.6483, 0], ["Ga", "4h", 0.3505, 0.8505, 0.5]], "relaxed_in": "r²SCAN", "before_relaxation": {"source": "a calculated one from the Alexandria database", "space_group": "P4/mbm", "cell": {"a": 7.281, "c": 2.968}, "sites": [["Mg", "2a", 0, 0, 0], ["Ir", "4g", 0.1486, 0.6486, 0], ["Ga", "4h", 0.3505, 0.8505, 0.5]]}}, "notes_on_the_results": {"notes": ["Another structure of this formula, one from OQMD in space group P4/mbm too but with its atoms arranged differently, lies 17 meV per atom below the crystal. That structure has a formation energy of −0.520 eV per atom and 15.1 Å³ per atom, and is listed with 10 atoms in its primitive cell. On its own mesh of k-points, that structure's gap is zero in r²SCAN.", "No lower state came from starting with parallel spins."]}, "run_times": {"relaxation_and_ground_state": ["The learned potential PET-MAD, first guess at the structure, which DFT may not use (10 atoms): 11 s on 4 vCPUs (AMD EPYC).", "Our DFT code, r²SCAN single point, 5 runs (10 atoms): from 9 s (216 k-points, light settings) to 16 s (550 k-points) on 4 vCPUs (AMD EPYC), summing to 65 s.", "Our DFT code, r²SCAN relaxation (10 atoms, 252 k-points, 5 steps): 19 s on 4 vCPUs (AMD EPYC).", "Our DFT code, r²SCAN single point with band energies (10 atoms, 288 k-points, bands at 168 k-points): 9 s on 16 vCPUs (AMD EPYC).", "Our DFT code, r²SCAN single point with density of states (10 atoms, 162 k-points, 1,296-point k-mesh for the density of states): 22 s on 4 vCPUs (AMD EPYC).", "Our DFT code, r²SCAN+SOC single point with density of states (10 atoms, 162 k-points, 1,296-point k-mesh for the density of states): 24 s on 16 vCPUs (AMD EPYC).", "Together these used 17 vCPU-minutes."]}}